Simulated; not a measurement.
{"formula": "K2S", "space_group": "Fm-3m", "property": "quasiparticle band gap", "method": {"name": "G₀W₀ from r²SCAN, without phonons or spin–orbit coupling", "program": "dft", "known_error": "In our tests on 44 semiconductors without heavy atoms, none an oxide, G₀W₀ from r²SCAN missed the measured band gap by 0.15 eV on average, and was more often too wide."}, "notes": ["Excitons absorb light below this gap: by some tens of meV in a covalent semiconductor, by up to several tenths of an eV in an oxide, and by 1 to 4 eV where molecular ions or separate groups, such as NO₂⁻ or VO₄³⁻, hold them.", "The DFT code gives the quasiparticle levels, and our own scripts extrapolate them in plane waves and k-points and interpolate them onto a denser mesh of k-points."], "values": {"band_gap_eV": 4.37, "gap_type": "indirect", "valence_top_at": "X", "conduction_bottom_at": "Γ", "least_direct_gap_eV": 4.53, "least_direct_gap_at": "Γ", "numerical_error_eV": 0.05, "quasiparticle_weight_at_valence_top": 0.76, "quasiparticle_weight_at_conduction_bottom": 0.84, "gap_between_the_same_states_in_r²SCAN_eV": 2.8, "gap_between_the_same_states_with_bare_exchange_eV": 9.0}, "structure": {"cell": {"a": 7.358}, "sites": [["K", "8c", 0.25, 0.25, 0.25], ["S", "4a", 0, 0, 0]], "relaxed_in": "r²SCAN+rVV10", "starting_structure": "a measured one from the Crystallography Open Database"}, "ground_state": {"method": "r²SCAN+rVV10", "program": "dft", "energy_above_hull_meV_per_atom": 0, "band_gap_eV": 2.69, "magnetic_order": "none"}, "notes_on_the_results": {"notes": ["G₀W₀ starts from r²SCAN without rVV10, whose gap on this structure is 2.80 eV.", "On 64 k-points, with the screening and the empty bands cut off at 100 eV, G₀W₀'s gap is an unconverged 4.16 eV. Extrapolating the mesh, from 27 and 64 points, changes that by −0.01 eV. Extrapolating the basis, by runs with harder PAW files and cutoffs of up to 400 eV on a coarser mesh, and by a remainder that is fitted to higher cutoffs in small cells, changes it by +0.21 eV. The numerical error is about ±0.05 eV, mostly from the basis."]}, "run_times": {"this_property": ["G₀W₀@r²SCAN quasiparticle energies with their ground state, 6 runs (3 atoms): from 6 s (3×3×3 k-mesh, 238 bands, 100 eV screening cutoff) to 41 s (2×2×2 k-mesh, 1,821 bands, 400 eV screening cutoff) on 4 vCPUs (AMD EPYC), summing to 88 s.", "r²SCAN+rVV10 single point with band energies (3 atoms, 5×5×5 k-mesh, bands at 3 k-points): 5 s on 4 vCPUs (Intel Xeon).", "Together these used 6.2 vCPU-minutes."]}}